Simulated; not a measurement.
{"formula": "CuCo2F9", "space_group": "C2", "property": "band gap", "method": {"name": "HSE06, without phonons or spin–orbit coupling", "program": "dft", "known_error": "In our tests on 44 magnetic insulators of 3d metals, HSE06 missed the measured gap, mostly an edge of absorption, by 0.7 eV on average, and was usually too wide."}, "notes": ["Whether the gap is direct is judged in the zone of the magnetic cell, which is twice as large as the crystal's primitive cell and folds its bands.", "Excitations within a partly filled d shell can absorb light far below this gap.", "The remaining notes are on the crystal's structure and ground state.", "r²SCAN+U can choose the wrong magnetic order, or give one to a crystal that really has none.", "With a U, an order of the d orbitals can distort a crystal far more than it really does."], "values": {"band_gap_eV": 3.02, "gap_type": "direct", "least_direct_gap_eV": 3.02, "sizes_of_the_largest_moments_within_atomic_spheres_μB": {"Co": 3.14, "Cu": 1.29}}, "structure": {"cell": {"a": 9.275, "b": 5.334, "c": 6.532, "beta": 90.34}, "sites": [["Cu", "2a", 0, 0, 0], ["Co", "4c", 0.1668, 0.5039, 0.3307], ["F", "2b", 0, 0.5164, 0.5], ["F", "4c", 0.0848, 0.2424, 0.1677], ["F", "4c", 0.0867, 0.743, 0.1614], ["F", "4c", 0.1623, 0.9957, 0.832], ["F", "4c", 0.2493, 0.2785, 0.508]], "relaxed_in": "r²SCAN+U (U = 2.3 eV on Co)", "starting_structure": "a calculated one, made by putting other elements into a structure from the Materials Project or the Crystallography Open Database and relaxing it with the learned potential PET-OMat"}, "ground_state": {"method": "r²SCAN+U", "program": "dft", "energy_above_hull_meV_per_atom": 25, "band_gap_eV": 1.46, "magnetic_order": "antiferromagnetic"}, "notes_on_the_results": {"notes": ["The remaining notes are on the crystal's structure and ground state.", "The crystal's relaxation began in space group P-3m1 with 12 atoms in the primitive cell, and didn't keep that symmetry."]}, "run_times": {"this_property": ["HSE06 single point with band energies (24 atoms, 30 k-points, bands at 4 k-points, spin-polarised): 1.9 min on 16 vCPUs (AMD EPYC)."]}}